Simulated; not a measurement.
{"formula": "Ti4Ni3Ga", "space_group": "R-3m", "property": "orbital make-up of the electronic states", "method": {"name": "r²SCAN, with Löwdin's projections of the states", "program": "our DFT code", "known_error": "In our tests on 61 crystals, our DFT code and VASP agreed within 0.05 eV on a centre and 1 point on a share nine times in ten, but another choice of orbitals often changes a share by 10 to 60% of itself, and typically moves a centre by 0.1 eV, or by 0.3 for an early metal's d and 0.7 for a metal's p."}, "notes": ["Our DFT code projects the states on free atoms' orbitals, made orthogonal by Löwdin's method, and our own script averages over energy, so counts and shares are approximate.", "A shell's centre is the mean energy of the middle 80% of its filled states, over all its element's atoms, and its marks are the means around their 10% and 90% points. Its count includes its share of the bonds, so a formally empty shell has one too.", "Energies are from the Fermi level, and states are counted down to −12 eV, or −17 for Ti 3d, Ga 4s and Ga 4p. A shell may have gaps between its marks, so its centre is a mean and needn't be a level. Weight in a distant band can pull a mark far out, and the centre too.", "Densities of states are of both spins, and are converged to about 5%, except beside narrow peaks and in dips. Those at the Fermi level are averaged over about 0.1 eV, so beside a steep edge they take in its tail.", "The rest of the states lies in shells that aren't named, such as most elements' outer s, or in no orbital, as between the atoms. Most metals' empty p shells aren't projected on, so their neighbours' counts and shares take in part of that weight.", "The remaining notes are on the crystal's structure and ground state.", "r²SCAN can give a metal moments that are too large, or that the real one lacks, and can choose the wrong order."], "values": {"filled_shells": {"Ti 3d": {"electrons_per_atom": 2.9, "centre_eV": -1.98, "lower_mark_eV": -4.1, "upper_mark_eV": -0.2}, "Ni 3d": {"electrons_per_atom": 8.8, "centre_eV": -2.38, "lower_mark_eV": -3.4, "upper_mark_eV": -1.1}, "Ga 4s": {"electrons_per_atom": 1.2, "centre_eV": -7.26, "lower_mark_eV": -8.7, "upper_mark_eV": -3.2}, "Ga 4p": {"electrons_per_atom": 2.8, "centre_eV": -3.11, "lower_mark_eV": -5.3, "upper_mark_eV": -0.8}}, "states_at_the_fermi_level_per_eV_per_atom": 1.09, "mean_states_per_eV_per_atom_in_ranges_from_the_fermi_level": {"−1.5 to 0 eV": 0.87, "−0.3 to 0 eV": 1.05, "0 to 0.3 eV": 0.77, "0 to 1.5 eV": 1.02}, "shares_at_the_fermi_level_percent": {"Ti 3d": 63, "Ni 3d": 23, "Ga 4p": 3, "the rest": 11}, "states_at_the_fermi_level_per_eV_per_atom_of_its_element": {"Ti 3d": 1.38, "Ni 3d": 0.66, "Ga 4s": 0.03, "Ga 4p": 0.24}}, "structure": {"cell": {"a": 4.302, "c": 20.944}, "sites": [["Ti", "6c", 0, 0, 0.1171], ["Ti", "6c", 0, 0, 0.3686], ["Ni", "3a", 0, 0, 0], ["Ni", "6c", 0, 0, 0.2359], ["Ga", "3b", 0, 0, 0.5]], "relaxed_in": "r²SCAN", "starting_structure": "a calculated one from the Alexandria database"}, "ground_state": {"method": "r²SCAN", "program": "our DFT code", "energy_above_hull_meV_per_atom": 70, "magnetic_order": "antiferromagnetic"}, "notes_on_the_results": {"notes": ["Within 1.5 eV of the Fermi level the density of states, per eV and atom and averaged over about 0.1 eV, is highest (1.60) at +1.15 eV. Within 1.5 eV of the Fermi level it is lowest (0.55) at +0.30 eV."]}, "run_times": {"this_property": ["Our DFT code, r²SCAN single point with density of states (16 atoms, 10×10×10 k-mesh, 18×18×18 k-mesh for the density of states, spin-polarised): 3.7 min on 16 vCPUs (AMD EPYC)."]}}